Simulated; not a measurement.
{"formula": "HfNiCuSi2", "space_group": "I-4m2", "property": "phonon-limited electrical resistivity", "method": {"name": "Harmonic phonons and their coupling to the electrons by linear response in PBEsol, with spin–orbit coupling, and then the Boltzmann equation, whose result our own script scales to the converged plasma energy", "program": "dft", "known_error": "In our tests on 16 heavy metals it gave 0.6 to 1.3 times the measured resistivities, and typically 0.85 times."}, "notes": ["The mesh of phonons stands for a supercell 11 Å wide. The electrons' smearing of 0.4 eV, with which the phonons were calculated, can hide a weak charge-density wave. For the sums over the Fermi surface, the phonons and their coupling were interpolated onto a much denser mesh.", "The resistivity that is given without an axis is the inverse of the conductivity's mean over directions, the mean free path is a mean too, and the plasma energy a root mean square.", "In our tests on 19 superconductors, which were without spin–orbit coupling, λ in PBEsol missed the value inferred from experiment by a factor of 1.4 on average.", "It's in PBEsol since we don't run r²SCAN's linear response with spin–orbit coupling."], "caution": "Some of these results are doubtful; see the notes after them.", "values": {"resistivity_300K_microohm_cm": 12, "resistivity_by_axis_300K_microohm_cm": {"a": 12, "c": 12}, "resistivity_rise_300K_percent_per_K": 0.38, "resistivity_77K_microohm_cm": 1.7, "resistivity_of_8nm_wire_along_best_of_three_axes_300K_microohm_cm": 30, "current_weighted_mean_free_path_300K_nm": 14, "drude_lifetime_300K_fs": 22, "electronic_thermal_conductivity_by_wiedemann_franz_300K_W_per_m_K": 62, "plasma_energy_eV": 4.4, "plasma_energy_by_axis_eV": {"a": 4.4, "c": 4.2}, "root_mean_square_fermi_speed_1e6_m_per_s": 0.61, "states_of_both_spins_at_fermi_level_per_eV_per_atom": 0.27, "electron_phonon_coupling_lambda": 0.19, "transport_electron_phonon_coupling": 0.2, "phonon_energy_below_which_half_of_the_transport_coupling_lies_meV": 17, "phonon_energy_below_which_half_of_the_resistivity_at_77K_lies_meV": 14}, "structure": {"cell": {"a": 3.706, "c": 9.927}, "sites": [["Hf", "2a", 0, 0, 0], ["Ni", "2c", 0, 0.5, 0.25], ["Cu", "2d", 0, 0.5, 0.75], ["Si", "4e", 0, 0, 0.3848]], "relaxed_in": "r²SCAN", "starting_structure": "a guess, made by putting other elements into another crystal's structure, and relaxing or resizing it with learned potentials"}, "ground_state": {"method": "r²SCAN", "program": "dft", "energy_above_hull_meV_per_atom": 0, "magnetic_order": "none"}, "notes_on_the_results": {"notes": ["The values aren't for the structure given, but for the one to which it relaxes again in PBEsol without spin–orbit coupling, where its volume is 1.0% smaller.", "In μΩ cm, the resistivity is 1207 times the transport coupling, λ_tr, over the square of the plasma energy in eV, times 0.92 for how fully 300 K excites the phonons, and times 1.00 for the rest: the current favours the states that scatter least, and the bands change within kT of the Fermi level. The rise with temperature and the value at 77 K are by Ziman's formula, which at 77 K lay 10 to 80% above the full Boltzmann equation in our tests.", "The wire is a square one along c, the best of three directions at right angles, whose walls scatter every electron diffusely. Wires in other directions may differ: in our two tests on cubic metals, they gave up to 7% more in NiAl, and about twice as much in ReO₃.", "The mean free path isn't scaled to the converged plasma energy, and its convergence with the mesh for the Fermi surface wasn't checked. With an eighth of the points on the mesh for the Fermi surface, the resistivity comes out within 1%, and the wire's differs by under 1%. The full mesh's density of states is within 3% of the converged one. The phonons' own mesh wasn't refined. The phonons were calculated directly at none of the wavevectors that would double the primitive cell, so an instability there could be missed."]}, "run_times": {"this_property": ["PBEsol single point, 2 runs (5 atoms): 5 s (147 k-points) and 13 s (1,600 k-points) on 4 vCPUs (Intel Xeon).", "PBEsol relaxation (5 atoms, 576 k-points, 5 steps): 13 s on 4 vCPUs (Intel Xeon).", "PBEsol+SOC DFPT electron–phonon coupling with its ground state, Boltzmann resistivity and Eliashberg equations (5 atoms, 9×9×9 k-mesh, 3×3×3 q-mesh, 22×22×22 fine k- and q-mesh): 68 min on 60 vCPUs (Intel Xeon).", "Together these used 69 vCPU-hours."]}}